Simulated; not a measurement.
{"formula": "UOsB4", "space_group": "Cmmm", "property": "altermagnetism and spin splitting", "method": {"name": "r²SCAN", "program": "our DFT code", "known_error": "Its classing of a given order agreed with a second analysis for all 137 antiferromagnets in our tests, so it is as sure as the calculated order and structure."}, "notes": ["The values leave out spin–orbit coupling.", "The remaining notes are on the crystal's structure and ground state.", "A partly filled 5f shell has several states in r²SCAN, and a calculation can end in one that is up to 0.1 eV per atom above the lowest, with another gap and another ranking of the magnetic orders. In our tests, r²SCAN's volumes for metals with moments on uranium ran from 4% too small to 7% too large.", "The moments on uranium are the spins alone, without the orbital moment, which opposes the spin and is usually as large or larger. The real moments on uranium, and their order, may be quite different, and in many such metals they vanish.", "DFT can miss strong correlation in the 5f bands of uranium, so the real states at the Fermi level may be quite different.", "r²SCAN can give a metal moments that are too large, or that the real one lacks, and can choose the wrong order."], "caution": "The crystal's structure or ground state is in some doubt; see the notes after the results.", "values": {"is_altermagnet": false, "largest_spin_moment_within_a_sphere_μB": 1.52}, "structure": {"cell": {"a": 7.351, "b": 9.446, "c": 3.55}, "sites": [["U", "4i", 0, 0.2004, 0], ["Os", "4g", 0.3104, 0, 0], ["B", "4h", 0.1213, 0, 0.5], ["B", "4j", 0, 0.4078, 0.5], ["B", "8q", 0.2227, 0.3411, 0.5]], "relaxed_in": "r²SCAN", "starting_structure": "a calculated one from the Materials Project"}, "ground_state": {"method": "r²SCAN", "program": "our DFT code", "energy_above_hull_meV_per_atom": 0, "magnetic_order": "antiferromagnetic"}, "repeats": [{"of": "an analysis of altermagnetism", "report": ["VASP calculated it again in r²SCAN, from its magnetic order and with no atom moved. The largest moment in an atom's sphere is 1.52 μB, where it was 1.52.", "Spin symmetry: it isn't an altermagnet, since a translation takes one spin's atoms to the other's, which makes the two spins' bands the same at every k-point. None of the orders that the ground state searched is one.", "VASP made no search of its own for magnetic orders."], "run_times": {"this_calculation": ["VASP, r²SCAN single point (24 atoms, 18 k-points, spin-polarised, light settings): 4.9 min on 4 vCPUs (AMD EPYC).", "VASP, r²SCAN single point (24 atoms, 210 k-points, spin-polarised): 17 min on 16 vCPUs (AMD EPYC).", "Together these used 4.8 vCPU-hours."]}}], "notes_on_the_results": {"notes": ["In the calculated order, spins are parallel out to 3.55 Å, and opposed in 1/3 of the U–U pairs at 3.79 Å and in 1/3 at 5.19 Å. The real crystal's pattern can be another.", "It isn't an altermagnet, since a translation takes one spin's atoms to the other's, which makes the two spins' bands the same at every k-point. None of the orders that were searched is one.", "The remaining notes are on the crystal's structure and ground state.", "In its magnetic order, a distortion shifts atoms by up to 0.01 Å, which is averaged out in the structure that is given."]}}